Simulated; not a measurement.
{"formula": "Cs2AgZn(SCN)5", "space_group": "Pmn2_1", "property": "electric field gradients and quadrupole couplings", "method": {"name": "r²SCAN", "program": "dft", "known_error": "In our tests on 74 crystals, 83 quadrupole couplings of various elements lay typically 10% from the measured ones, and within 25% four times in five, though small ones can be far off."}, "notes": ["The gradients are for atoms at rest. Vzz is the tensor's principal value of largest size. A coupling is the size of eQVzz/h, for the isotope's tabulated quadrupole moment Q (Stone, IAEA, INDC(NDS)-0833, 2021). A site's number counts its element's sites in the structure's order.", "The remaining notes are on the crystal's structure and ground state.", "r²SCAN puts Cu's and Ag's filled d levels too high, so such a compound's gap is typically 0.6 to 1.1 eV too narrow, and can close."], "structure": {"cell": {"a": 10.896, "b": 5.961, "c": 13.302}, "sites": [["Cs", "4b", 0.2305, 0.0171, 0], ["Ag", "2a", 0, 0.4667, 0.3202], ["Zn", "2a", 0, 0.9846, 0.7366], ["C", "2a", 0, 0.0068, 0.2188], ["C", "2a", 0, 0.3475, 0.9033], ["C", "2a", 0, 0.344, 0.5723], ["C", "4b", 0.2096, 0.6366, 0.742], ["N", "2a", 0, 0.1687, 0.6131], ["N", "2a", 0, 0.1905, 0.8493], ["N", "2a", 0, 0.9846, 0.1313], ["N", "4b", 0.1473, 0.7975, 0.7403], ["S", "2a", 0, 0.0349, 0.3417], ["S", "2a", 0, 0.5478, 0.9841], ["S", "2a", 0, 0.58, 0.5123], ["S", "4b", 0.2056, 0.5869, 0.2414]], "relaxed_in": "r²SCAN", "starting_structure": "a measured one from the Crystallography Open Database"}, "values": {"sites": {"Cs": {"Vzz_1e21_V_per_m2": -6.82, "asymmetry": 0.71, "isotope": "133Cs", "quadrupole_coupling_size_MHz": 0.566, "highest_NQR_line_MHz": 0.115}, "Ag": {"Vzz_1e21_V_per_m2": -3.77, "asymmetry": 0.7}, "Zn": {"Vzz_1e21_V_per_m2": 1.29, "asymmetry": 0.63, "isotope": "67Zn", "quadrupole_coupling_size_MHz": 3.82, "highest_NQR_line_MHz": 1.07}, "C1": {"Vzz_1e21_V_per_m2": -3.08, "asymmetry": 0.06}, "C2": {"Vzz_1e21_V_per_m2": -3.54, "asymmetry": 0.01}, "C3": {"Vzz_1e21_V_per_m2": -3.5, "asymmetry": 0.04}, "C4": {"Vzz_1e21_V_per_m2": -3.47, "asymmetry": 0.03}, "N1": {"Vzz_1e21_V_per_m2": -2.23, "asymmetry": 0.25, "Vzz_axis": "towards a neighbouring C", "isotope": "14N", "quadrupole_coupling_size_MHz": 1.1, "highest_NQR_line_MHz": 0.895}, "N2": {"Vzz_1e21_V_per_m2": -1.31, "asymmetry": 0.11, "Vzz_axis": "towards a neighbouring C", "isotope": "14N", "quadrupole_coupling_size_MHz": 0.648, "highest_NQR_line_MHz": 0.504}, "N3": {"Vzz_1e21_V_per_m2": -5.25, "asymmetry": 0.04, "Vzz_axis": "towards a neighbouring C", "isotope": "14N", "quadrupole_coupling_size_MHz": 2.6, "highest_NQR_line_MHz": 1.97}, "N4": {"Vzz_1e21_V_per_m2": -1.98, "asymmetry": 0.5, "Vzz_axis": "towards a neighbouring C", "isotope": "14N", "quadrupole_coupling_size_MHz": 0.978, "highest_NQR_line_MHz": 0.857}, "S1": {"Vzz_1e21_V_per_m2": 21.1, "asymmetry": 0.32, "isotope": "33S", "quadrupole_coupling_size_MHz": 35.4, "highest_NQR_line_MHz": 18.0}, "S2": {"Vzz_1e21_V_per_m2": 20.0, "asymmetry": 0.05, "isotope": "33S", "quadrupole_coupling_size_MHz": 33.6, "highest_NQR_line_MHz": 16.8}, "S3": {"Vzz_1e21_V_per_m2": 20.4, "asymmetry": 0.19, "isotope": "33S", "quadrupole_coupling_size_MHz": 34.2, "highest_NQR_line_MHz": 17.2}, "S4": {"Vzz_1e21_V_per_m2": 20.4, "asymmetry": 0.27, "isotope": "33S", "quadrupole_coupling_size_MHz": 34.3, "highest_NQR_line_MHz": 17.4}}}, "ground_state": {"method": "r²SCAN", "program": "dft", "energy_above_hull_meV_per_atom": 169, "magnetic_order": "none"}, "notes_on_the_results": {"notes": ["By Löwdin's projections, N1's p orbital along the axis of Vzz holds 1.44 electrons, and the two across it 1.29 each on average; N3's p orbital along the axis of Vzz holds 1.43 electrons, and the two across it 1.19 each on average; N4's p orbital along the axis of Vzz holds 1.45 electrons, and the two across it 1.30 each on average. These counts move charge from anions to cations, so they compare only between sites with like neighbours, and to about 0.03 electron. In our tests such counts followed large changes of a gradient, but not always those of about 10%."]}, "run_times": {"this_property": ["r²SCAN single point with electric field gradients (38 atoms, 60 k-points): 31 s on 16 vCPUs (AMD EPYC).", "r²SCAN single point (38 atoms, 60 k-points): 60 s on 16 vCPUs (AMD EPYC).", "Together these used 24 vCPU-minutes."]}}